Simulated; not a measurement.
{"formula": "BaIn2Se4", "space_group": "Fddd", "property": "point defect", "of": {"defect": "Ba on In's site", "site": ["In", "32h", 0.0868, 0.3043, 0.2498]}, "method": {"name": "HSE06 supercell at one k-point, with the atoms held where r²SCAN+rVV10 left them after a search in PBEsol, and corrected for its size", "program": "VASP 6.6.1, with our DFT code for the band gap and the permittivities, and pydefect 0.10.1 for the correction", "known_error": "This sort of defect wasn't checked systematically, but donors' levels deeper than 0.1 eV were 0.3 eV from measured ones on average, and anion vacancies' 0.5 eV; it binds localised holes less deeply than our study in r²SCAN, by up to 2 eV in the widest gaps."}, "notes": ["Charges from +3 to −1 were calculated, in a supercell of 56 atoms whose images lie 13.2 Å apart. There, at one mean-value k-point, away from Γ, VASP relaxed 16 defect structures with PBEsol, and then, with r²SCAN+rVV10, the best at each charge that the defect held. A relaxation stops, often at its first step in the second functional, once it is predicted to gain under 4 meV more in the first or 8 meV in the second, and that gain is counted. One that runs out of steps may have up to 50 meV left. The size correction (after Kumagai and Oba) uses a static permittivity of 8.0 to 10.6 by axis. Of two sites it is on the one that is lowest at a charge of −1, by 0.21 eV in PBEsol. Its other charges were started only there, and on another site its levels may differ.", "Only the nearest neighbours are listed, so longer bonds may be left out.", "The remaining notes are on the crystal's structure and ground state.", "The gap in r²SCAN+rVV10 is typically 20 to 30% too narrow, by our tests."], "caution": "Some of these results are doubtful; see the notes after them.", "structure": {"origin_choice": 2, "cell": {"a": 13.639, "b": 22.529, "c": 22.768}, "sites": [["Ba", "8a", 0.125, 0.125, 0.125], ["Ba", "8b", 0.125, 0.125, 0.625], ["Ba", "16g", 0.125, 0.125, 0.3726], ["In", "32h", 0.0868, 0.3043, 0.2498], ["In", "32h", 0.1245, 0.2613, 0.7507], ["Se", "32h", 0.001, 0.25, 0.3372], ["Se", "32h", 0.0014, 0.2504, 0.6633], ["Se", "32h", 0.0043, 0.0927, 0.2488], ["Se", "32h", 0.0166, 0.0853, 0.7512]], "relaxed_in": "r²SCAN+rVV10", "starting_structure": "a calculated one from the Materials Project"}, "values": {"host_band_gap_eV": 2.67, "stable_charges": [0, -1], "further_charges_may_be_stable": true, "transition_levels": [{"charges": "0/-1", "above_valence_band_eV": 0.88, "below_conduction_band_eV": 1.79}]}, "ground_state": {"method": "r²SCAN+rVV10", "program": "our DFT code", "energy_above_hull_meV_per_atom": 0, "magnetic_order": "none"}, "notes_on_the_results": {"notes": ["VASP then ran HSE06 on three of the defect's structures and on the perfect cell, with the atoms held. Those are the states that were stable in r²SCAN or might become so, and the hybrid hasn't tested any other charge. The valence-band top is the perfect cell's highest level, moved by r²SCAN's step from its k-point to the true top, and the gap of 2.7 eV is HSE06's by our DFT code.", "As the Fermi level rises through the gap, the defect's charge goes from 0 to −1. (0/−1) lies 0.88 eV above the valence-band top and 1.79 eV below the conduction-band bottom. No positive state was found to be stable in the gap (but no starting structure put a second hole into the first one's distortion).", "Counting from the valence-band top, the study from r²SCAN+rVV10's energies, in the same gap, has (0/−1) at 1.03 eV. That study's energy at a charge of 0 isn't plain r²SCAN's, whose self-interaction tends to spread a carrier. The trapped hole's energy is taken from its orbital, as calculated in the same structure without that carrier.", "At a charge of −1, it has 5 Se at 2.98 to 3.43 Å and 1 In at 3.47 Å, where In had 4 Se at 2.55 to 2.63 Å and 1 In at 3.40 Å, and lies 0.5 Å off the site. At a charge of 0, with one unpaired electron and 68% of the atoms' spin on two Se, it has 5 Se at 2.99 to 3.41 Å and 1 In at 3.57 Å, where In had 4 Se at 2.55 to 2.63 Å and 1 In at 3.40 Å, and lies 0.5 Å off the site, and one Se atom has moved 0.7 Å away from the defect's site, and two Se have formed a bond of 2.83 Å.", "With self-interaction taken out, the study in r²SCAN traps a hole 1.03 eV from the valence-band top, at a charge of 0. Methods can differ by half an eV or more on such a carrier, even on one structure.", "At a charge of +1, r²SCAN+rVV10's own state would be stable. It is left out, since this method can't put a further hole's energy on the same footing as the trapped first one's, so the defect may well turn positive.", "HSE06 often makes so wide a gap too narrow, by a few tenths of an eV or, in the widest, by over 2 eV, so levels may lie further from one edge or both than is given, and one just inside the true gap may be missed."]}, "run_times": {"this_property": ["Our DFT code, r²SCAN single point, 2 runs (56 atoms): 13 s (9 k-points) and 30 s (3×3×3 k-mesh) on 16 vCPUs (AMD EPYC).", "Our DFT code, r²SCAN single point with band energies, 3 runs (56 atoms): from 22 s (9 k-points, bands at 4 k-points) to 35 s (3×3×3 k-mesh, bands at 4 k-points) on 16 vCPUs (AMD EPYC), summing to 90 s.", "Our DFT code, HSE06 single point (56 atoms, 3 k-points): 6.6 min on 32 vCPUs (AMD EPYC).", "Our DFT code, r²SCAN DFPT Γ-point phonons, permittivity and Born charges with their ground state (56 atoms, 2×2×2 k-mesh, further k-points of its own for the field's response): 9.4 min on 16 vCPUs (AMD EPYC).", "pydefect, finite-size charge corrections, 26 runs: 2 to 3 s each on 4 vCPUs, summing to 56 s.", "Its runs, timed or not, include those on the perfect crystal, and the semilocal search for the defect's structures."]}}